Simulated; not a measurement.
{"formula": "AlP", "space_group": "F-43m", "property": "point defect", "of": {"defect": "S on P's site"}, "method": {"name": "r²SCAN supercell at one k-point, searched from several starting structures in PBEsol, corrected for its size, and set against HSE06's band edges, with the energies of the states that are stable or nearly so from a larger supercell of 128 atoms", "program": "VASP 6.6.1, with our DFT code for the band edges and the permittivity, and pydefect 0.10.1 for the correction", "known_error": "Twenty donors' levels were 0.15 eV from measured ones on average, but the seven deeper than 0.1 eV were 0.4 off and the worst 1.4; formation energies were 0.5 eV off for Schottky and Frenkel pairs, nearly all in halides, and a like calculation of neutral oxygen vacancies was 0.8 eV off; those tests had no larger supercell."}, "notes": ["Charges from +1 to −1 were calculated, in a supercell of 54 atoms whose images lie 11.6 Å apart. There, at one mean-value k-point, away from Γ, VASP relaxed seven defect structures with PBEsol, and then, with r²SCAN, the best at each charge that the defect held. A relaxation stops, often at its first step in the second functional, once it is predicted to gain under 4 meV more in the first or 8 meV in the second, and that gain is counted. One that runs out of steps may have up to 50 meV left. The size correction (after Kumagai and Oba) uses a static permittivity of 9.5.", "A DX centre isn't ruled out, since the search has missed that deep state of charge −1 in other such donors. Only the nearest neighbours are listed, so longer bonds may be left out.", "The remaining notes are on the crystal's structure and ground state.", "The gap in r²SCAN is typically 20 to 30% too narrow, by our tests."], "caution": "Some of these results are doubtful; see the notes after them.", "values": {"host_band_gap_eV": 2.29, "stable_charges": [1, 0], "further_charges_may_be_stable": true, "transition_levels": [{"charges": "+1/0", "above_valence_band_eV": 2.24, "below_conduction_band_eV": 0.05, "kind": "shallow donor"}], "formation_energy_with_fermi_level_at_valence_band_top_eV": {"+1": -1.31, "0": 0.93}, "formation_energy_with_fermi_level_in_mid_gap_eV": -0.17, "growth_for_these_energies": {"favours_the_defect": "most", "chemical_potentials_from_elements_at_0_K_eV": {"S": -2.07, "P": -1.49}, "in_equilibrium_with": ["elemental Al", "solid Al₂S₃ from the Materials Project"]}}, "structure": {"cell": {"a": 5.479}, "sites": [["Al", "4a", 0, 0, 0], ["P", "4c", 0.25, 0.25, 0.25]], "relaxed_in": "r²SCAN", "starting_structure": "a measured one from the Crystallography Open Database"}, "ground_state": {"method": "r²SCAN", "program": "our DFT code", "energy_above_hull_meV_per_atom": 0, "magnetic_order": "none"}, "notes_on_the_results": {"notes": ["Aligned by the mean electrostatic potential, HSE06's valence-band top lies 0.32 eV below r²SCAN's, and its conduction-band bottom 0.04 eV above r²SCAN's, whose gap is 1.93 eV with the supercell's settings. Unless it is said below, a deep level stays put while those edges move, so its depth changes by that edge's shift.", "With r²SCAN, VASP also relaxed the states that are stable or nearly so in a larger supercell, of 128 atoms whose images lie 15.5 Å apart, and corrected them likewise. That changed their energies by 0.00 eV at +1. The results include those changes, while the structures and any other state's energy are the first cell's. Counting from the valence-band top, the first cell alone gave (+1/0) shallow, about 0.05 eV from the conduction-band bottom by a hydrogen-like model.", "The level (+1/0) is shallow: no deeper state of its electron was found by a search that began in PBEsol, and a hydrogen-like model with a calculated band mass of 0.33 free-electron masses binds it by roughly 0.05 eV.", "At a charge of +1, it has 4 Al at 2.44 Å, where P had 4 Al at 2.37 Å.", "With the Fermi level at the valence-band top, the formation energy is 4.17 eV at a charge of −1. By these runs that charge is never stable, and in a larger cell the defect may not keep it.", "With the Fermi level less than 1.31 eV above the valence-band top its energy is below zero, so it would form until it had pushed the Fermi level back."]}, "run_times": {"this_property": ["Our DFT code, r²SCAN single point (2 atoms, 6×6×6 k-mesh): 3 s on 4 vCPUs (Intel Xeon).", "Our DFT code, HSE06 single point with band energies (2 atoms, 6×6×6 k-mesh, bands at 2 k-points): 7 s on 16 vCPUs (Intel Xeon).", "Our DFT code, r²SCAN single point with band energies (2 atoms, 432 k-points, bands at 4 k-points): 3 s on 4 vCPUs (Intel Xeon).", "Our DFT code, r²SCAN DFPT Γ-point phonons, permittivity and Born charges with their ground state (2 atoms, 6×6×6 k-mesh, 6×6×6 k-mesh for the density and further k-points of its own for the field's response): 7 s on 4 vCPUs (Intel Xeon).", "pydefect, finite-size charge corrections, 8 runs: 2 to 3 s each on 4 vCPUs, summing to 17 s.", "Its runs, timed or not, include those on the perfect crystal, and any on an element, but not those behind its hull of competing phases."]}}